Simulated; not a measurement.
{"formula": "Mn2Pt2O7", "space_group": "Fd-3m", "property": "lattice thermal conductivity", "of": {"temperature_K": 300}, "method": {"name": "the phonons' Boltzmann equation with three-phonon, four-phonon and isotope scattering but none by electrons or spins, and wave-like tunnelling between branches, on forces from r²SCAN+U", "program": "The DFT code, phono3py 4.13 and FourPhonon 1.3, with our own scripts for the force constants", "known_error": "In our test on six metals, against the lattice's part in published calculations that have the electrons' scattering, three came within 15% and three were about 2 to 4 times too high, and four carbides and nitrides that we checked for their high values were 4 to 9 times too high."}, "notes": ["The crystal is taken as perfectly ordered, and any mixing of its elements on one kind of site, as in a solid solution, would usually lower the conductivity, and greatly if their masses differ widely.", "The conductivity is a mean over directions, for the perfect lattice as it is at 0 K, whether or not that survives to this temperature.", "The force constants were fitted to the forces in 32 randomly displaced supercells, without the long-range forces of Born charges, which need a gap.", "The forces are those of the ferromagnetic state that was calculated, at 0 K. Heat that the spins carry is left out, and so is their scattering of phonons. That scattering would lower the lattice's part, above all where the spins are disordered.", "The strongest bonds set the cubic forces' share, which says little of a loosely held atom.", "The carriers' medians are weighted by the heat that each mode carries, and that of the free path needn't be the product of the other two. These medians follow whichever modes still carry the heat, so more scattering can raise them.", "Branches are counted from the lowest at each wavevector.", "The phonons' mesh has 343 wavevectors, and a listed mode's share of the heat is that of all its equivalent wavevectors together. The modes nearest Γ also stand for the longer waves that the mesh misses, so their shares, and those of the lowest frequencies, depend on the mesh.", "Tunnelling between branches is in the conductivity, and is left out of the shares of the heat and of the medians.", "An element's sites are numbered in the order in which the structure lists them.", "The heat capacity and the diffusivity too are the vibrations' alone.", "The supercells' electrons are smeared by 0.2 eV, which weakens any anomaly that comes from the Fermi surface.", "Wavevectors q are in the reciprocal axes of the conventional cell.", "The values leave out spin–orbit coupling.", "The remaining notes are on the crystal's structure and ground state.", "r²SCAN+U can choose the wrong magnetic order, or give one to a crystal that really has none."], "caution": "Some of these results are doubtful; see the notes after them.", "values": {"conductivity_W_per_m_K": 7.9, "isotopically_pure_conductivity_W_per_m_K": 7.9, "conductivity_in_100_nm_grains_W_per_m_K": 5.2, "frequency_below_which_heat_is_carried_in_100_nm_grains_cm-1": {"50%": 93, "90%": 269}, "percent_of_heat_by_the_lowest_three_branches_in_100_nm_grains": 60, "lattice_thermal_diffusivity_mm2_per_s": 2.7, "isochoric_heat_capacity_MJ_per_m3_K": 2.92, "heat_carriers": {"median_free_path_nm": 44, "median_speed_km_per_s": 3.4, "median_lifetime_ps": 10, "percent_of_heat_capacity_that_carries_half_the_heat": 0.72}, "frequency_below_which_heat_is_carried_cm-1": {"50%": 75, "90%": 203}, "percent_of_heat_by_frequency_cm-1": {"0 to 50": 23, "50 to 100": 49, "100 to 150": 15, "150 to 200": 3, "200 to 250": 3, "250 to 300": 3, "over 300": 4}, "percent_of_heat_by_branch": {"1": 18, "2": 31, "3": 24, "4": 4, "5": 6, "6": 1, "7 to 66": 17}, "modes_that_carry_the_most_heat": [{"branch": 2, "at": "q = (2/7, 2/7, 0)", "equivalent_wavevectors": 12, "frequency_cm-1": 50, "speed_km_per_s": 3.6, "lifetime_ps": 51, "percent_of_heat": 7.8}, {"branch": 2, "at": "q = (1/7, 1/7, 1/7)", "equivalent_wavevectors": 8, "frequency_cm-1": 29, "speed_km_per_s": 3.5, "lifetime_ps": 59, "percent_of_heat": 7.3}, {"branch": 1, "at": "q = (1/7, 1/7, 1/7)", "equivalent_wavevectors": 8, "frequency_cm-1": 29, "speed_km_per_s": 3.5, "lifetime_ps": 59, "percent_of_heat": 7.3}, {"branch": 3, "at": "q = (2/7, 0, 0)", "equivalent_wavevectors": 6, "frequency_cm-1": 60, "speed_km_per_s": 6.0, "lifetime_ps": 25, "percent_of_heat": 6.3}, {"branch": 3, "at": "q = (3/7, 1/7, 1/7)", "equivalent_wavevectors": 24, "frequency_cm-1": 94, "speed_km_per_s": 5.1, "lifetime_ps": 10, "percent_of_heat": 5.5}, {"branch": 2, "at": "q = (3/7, 3/7, 1/7)", "equivalent_wavevectors": 24, "frequency_cm-1": 76, "speed_km_per_s": 3.3, "lifetime_ps": 24, "percent_of_heat": 4.9}, {"branch": 3, "at": "q = (1/7, 1/7, 1/7)", "equivalent_wavevectors": 8, "frequency_cm-1": 48, "speed_km_per_s": 5.6, "lifetime_ps": 14, "percent_of_heat": 4.4}, {"branch": 3, "at": "q = (2/7, 2/7, 0)", "equivalent_wavevectors": 12, "frequency_cm-1": 79, "speed_km_per_s": 5.3, "lifetime_ps": 8.2, "percent_of_heat": 2.7}], "heat_capacity_weighted_anharmonic_linewidth_percent_of_frequency": 2.6, "cubic_forces_at_classical_thermal_displacements_percent_of_harmonic": 12, "four_phonon_percent_of_heat_carrying_phonons_scattering": 6, "tunnelling_percent_of_conductivity": 7}, "structure": {"origin_choice": 2, "cell": {"a": 9.798}, "sites": [["Mn", "16c", 0, 0, 0], ["Pt", "16d", 0.5, 0.5, 0.5], ["O", "8a", 0.125, 0.125, 0.125], ["O", "48f", 0.4038, 0.125, 0.125]], "relaxed_in": "r²SCAN+U (U = 1.7 eV on Mn)", "starting_structure": "a calculated one from the Alexandria database"}, "ground_state": {"method": "r²SCAN+U", "program": "dft", "energy_above_hull_meV_per_atom": 58, "magnetic_order": "ferromagnetic"}, "notes_on_the_results": {"notes": ["In r²SCAN+U the crystal has no gap, or one of under 0.1 eV. Heat that electrons carry, which is most of a good metal's, is left out, and so is their scattering of phonons. In our test, InAs, InSb and black phosphorus, whose calculated gaps are under 0.1 eV, came within 13% of their measured conductivities. Cu, TiC and θ-TaN came within 15% of the lattice's part in published calculations that have that scattering, but W was 4 times as high. Al was about 2 to 3.5 times as high as published even without it. TiN, HfN, TaC and NbC, which were checked for their high values, were 4 to 9 times as high as published lattice parts.", "The conductivity would be 6% higher without four-phonon scattering, and 1% higher in the relaxation-time approximation.", "Our own correction for the longest sound waves, which phono3py's mesh samples poorly, gives 14% of the conductivity.", "The grains' walls are taken to scatter every phonon. The conductivity in grains includes 0.57 W/(m K) of tunnelling, which was calculated again with the walls' scattering added to the modes' widths.", "Tunnelling isn't calculated again for the mean values without four-phonon scattering and with one isotope of each element, but is held at 0.58 W/(m K).", "By the fitted force constants, the lowest optical mode at Γ is 143 cm⁻¹, with 57% of its kinetic energy on Pt and 34% on Mn; and the lowest mode of the waves that double the cell, at X, is 45 cm⁻¹, with 53% of its kinetic energy on Pt and 39% on O (38% on O2). A mode can be low because its atoms are heavy, so these shares needn't show which atom is held most loosely.", "A separate calculation of its harmonic spectrum, by frozen waves, found no imaginary mode at its own wavevectors.", "The remaining notes are on the crystal's structure and ground state.", "The Mn ions lie on a symmetry axis and, by a rough count from the net moment, may have their d level partly filled, and no run started from a Jahn–Teller distortion that alternates from ion to ion. So r²SCAN+U could have missed a gap that needs such a distortion, or an order of the orbitals or charges.", "The crystal comes out as a metal with its U, which suits insulators: a U favours moments, and an order of charges or orbitals that would open a gap can be missed."]}, "run_times": {"this_property": ["Drawing of randomly displaced supercells: 1 s on 4 vCPUs (AMD EPYC).", "r²SCAN+U single point, 36 runs (spin-polarised): from 68 s (66 atoms, 24 k-points) to 13 min (110 atoms, 50 k-points) on 16 vCPUs, summing to 2.1 h.", "phono3py and FourPhonon, phonon Boltzmann transport with three-phonon scattering and randomly sampled four-phonon processes, after a fit of force constants to given forces (22 atoms, 343 three-phonon q-points): 80 s on 16 vCPUs (AMD EPYC).", "Together these used 34 vCPU-hours."]}}